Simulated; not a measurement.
{"material": "amorphous Si₈₆Ca₈B₆ oxynitride with 35% N", "family": "silicate glasses and oxynitrides", "design": {"base": "Si", "second": "B", "second_percent": 6, "third": "Ca", "third_percent": 8, "fourth": null, "fourth_percent": 0, "nitrogen": 35}, "nominal_atomic_percent": {"B": 2.3, "Ca": 3.07, "N": 21.58, "O": 40.08, "Si": 32.97}, "method": "One cell of this glass, which learned potentials quenched from the melt and DFT then relaxed. One cell's values scatter about the glass's. Springs kept the hot anions from pairing. So fast a quench leaves more disorder than a real glass has, and the composition may really crystallise or unmix. VASP then calculated the cells in r²SCAN+rVV10 at one k-point, without spin. A learned potential proposes how the ions follow a strain or a field, and directions in which it slides are pinned. That can leave one cell's modulus a fifth too high. The moduli are Voigt's averages, an upper bound. Neighbours are counted within 1.32 times the cation's usual distance to its three nearest anions, and their means are over the cations. The mean bond length averages each kind of bond's median. The formation energy is from the elements' crystals and molecules, with no correction. The electrons' responses are plain r²SCAN's. The spectrum is of independent electrons on a finer mesh, with the empty bands raised by HSE06's shift. Tauc's line is fitted where α is 30,000 to 200,000 per cm, and no gap is given where it ends well below the cells' lowest transitions. The index is at 633 nm, from ε∞ in a finite field, with that spectrum's dispersion.", "check_against_measurements": {"summary": "Against measurements on dense films and bulk glasses of oxides and oxynitrides, this method's mean error, and its root-mean-square error in a change, were: density 1% low and 5% (45 cases); Young's modulus 18% low and 21% (29 cases); index 1% high and 3% (34 cases); dielectric constant κ 3% low and 37% (76 cases); Tauc gap 13% low and 23% (31 cases, and 1 with no value). Over amorphous materials of all sorts, they were 1% high and 2% for 50 bond lengths, and 1% high and 13% for 53 coordination numbers. No formation energy or thermal conductivity was compared.", "properties": {"density": {"bar": "met", "least_change_taken_as_resolved": "12%"}, "Young's modulus": {"bar": "missed, with an error in a change of 21% (23% among films), against a bar of 11% and 64% for predicting no change", "least_change_taken_as_resolved": "26%"}, "refractive index": {"bar": "missed, with an error in a change of 4.1% among films, against a bar of 3.5% and 19% for predicting no change", "least_change_taken_as_resolved": "7%"}, "dielectric constant κ": {"bar": "missed, with an error in a change of 37% (45% among films), against a bar of 15% and 90% for predicting no change", "least_change_taken_as_resolved": "45%"}, "Tauc gap": {"bar": "missed, with an error in a change of 23%, against a bar of 9% and 39% for predicting no change", "least_change_taken_as_resolved": "26%"}, "mean bond length": {"bar": "missed, with an error in a change of 2.7% among films, against a bar of 2% and 22% for predicting no change", "least_change_taken_as_resolved": "4%"}, "mean coordination number": {"bar": "missed, with an error in a change of 13% (15% among films), against a bar of 10% and 69% for predicting no change", "least_change_taken_as_resolved": "17%"}}}, "atoms_in_the_cell": {"B": 3, "Ca": 3, "N": 21, "O": 40, "Si": 32}, "density_g_per_cm3": 2.638, "youngs_modulus_gpa": 113.342, "mean_coordination": 4.026, "mean_bond_length_angstrom": 1.733, "formation_energy_ev_per_atom": -2.248, "static_dielectric_constant": 6.464, "refractive_index": 1.694, "tauc_gap_ev": 5.664, "bulk_modulus_gpa": 77.669, "shear_modulus_gpa": 45.092, "electronic_dielectric_constant": 2.819, "hse06_gap_between_levels_at_gamma_ev": 4.397, "failures": [], "structure_from_the_learned_potential": {"cubic_cell_side_angstrom": 10.773, "positions_angstrom": {"B": [[4.911, 5.87, 9.049], [8.939, 3.583, 10.708], [1.542, 8.111, 4.478]], "Ca": [[7.49, 8.057, 8.371], [7.313, 7.394, 4.682], [3.81, 9.561, 4.021]], "N": [[0.034, 6.379, 10.01], [7.729, 3.666, 7.277], [2.199, 2.569, 10.544], [10.533, 10.202, 2.874], [0.834, 1.693, 1.687], [8.545, 7.799, 10.45], [10.37, 3.624, 10.749], [3.906, 2.769, 1.998], [2.589, 0.853, 3.16], [1.974, 4.65, 3.286], [6.631, 6.645, 1.512], [5.183, 0.788, 3.962], [0.278, 1.087, 4.827], [10.504, 0.963, 9.871], [7.813, 10.576, 4.066], [8.767, 8.44, 2.435], [0.852, 7.581, 3.307], [0.553, 0.28, 7.219], [1.542, 9.377, 5.044], [8.487, 4.88, 0.385], [6.383, 9.113, 0.709]], "O": [[10.321, 2.852, 6.817], [7.091, 9.145, 6.362], [1.841, 10.067, 9.467], [10.358, 9.072, 8.966], [2.63, 4.958, 0.739], [2.503, 7.228, 5.057], [4.833, 2.916, 10.085], [8.22, 2.497, 10.289], [6.369, 4.782, 5.321], [7.321, 1.053, 5.991], [7.629, 6.447, 6.788], [5.637, 5.356, 8.002], [5.317, 7.789, 3.659], [4.278, 3.123, 7.442], [3.821, 5.213, 9.445], [1.498, 4.472, 8.914], [3.777, 0.857, 8.774], [7.276, 2.61, 3.947], [2.051, 2.446, 6.503], [9.944, 5.192, 7.72], [8.986, 4.363, 5.152], [5.415, 7.08, 9.61], [0.436, 5.696, 5.03], [6.285, 3.795, 1.293], [7.736, 10.765, 9.906], [4.51, 5.423, 2.57], [0.233, 8.521, 0.763], [5.9, 1.136, 0.829], [3.285, 0.335, 0.651], [1.259, 6.613, 7.404], [2.873, 4.95, 6.235], [7.733, 5.027, 3.089], [8.179, 0.266, 1.578], [9.566, 9.669, 5.857], [4.168, 7.686, 1.223], [3.907, 2.985, 4.776], [4.288, 9.329, 9.822], [8.679, 1.218, 7.986], [6.154, 1.624, 8.252], [10.516, 5.671, 2.035]], "Si": [[0.8, 5.792, 3.355], [8.846, 1.148, 9.598], [1.76, 6.078, 5.93], [10.205, 5.283, 0.488], [7.422, 2.011, 7.388], [10.177, 7.996, 10.23], [8.055, 10.209, 5.711], [6.779, 5.1, 6.913], [0.833, 0.803, 3.197], [0.436, 10.5, 8.825], [2.554, 1.641, 1.372], [7.695, 7.964, 1.084], [7.262, 5.068, 1.512], [3.175, 4.543, 2.219], [4.694, 2.149, 8.645], [8.821, 10.16, 2.776], [2.614, 4.218, 10.072], [9.341, 4.093, 6.726], [10.606, 8.554, 2.333], [3.277, 10.584, 9.895], [3.271, 3.411, 6.196], [5.114, 6.902, 2.34], [5.295, 2.63, 0.85], [0.531, 2.21, 0.067], [0.508, 5.69, 8.518], [0.33, 10.287, 5.662], [3.908, 1.826, 3.634], [7.572, 4.124, 4.396], [0.626, 1.772, 6.355], [5.039, 8.265, 10.754], [6.741, 1.123, 4.294], [6.956, 10.709, 0.562]]}}, "structure_relaxed_by_dft": {"cubic_cell_side_angstrom": 10.772, "positions_angstrom": {"B": [[4.906, 5.874, 9.046], [8.931, 3.581, 10.704], [1.531, 8.111, 4.478]], "Ca": [[7.474, 8.043, 8.372], [7.306, 7.401, 4.685], [3.816, 9.562, 4.065]], "N": [[0.036, 6.375, 10.005], [7.741, 3.671, 7.297], [2.192, 2.579, 10.554], [10.527, 10.199, 2.875], [0.827, 1.686, 1.684], [8.543, 7.794, 10.452], [10.363, 3.621, 10.741], [3.909, 2.773, 1.998], [2.587, 0.861, 3.163], [1.964, 4.623, 3.285], [6.614, 6.649, 1.506], [5.189, 0.768, 3.937], [0.274, 1.096, 4.826], [10.501, 0.957, 9.866], [7.829, 10.582, 4.085], [8.759, 8.438, 2.435], [0.835, 7.57, 3.314], [0.564, 0.283, 7.214], [1.536, 9.385, 5.021], [8.484, 4.876, 0.395], [6.378, 9.116, 0.718]], "O": [[10.338, 2.86, 6.848], [7.096, 9.146, 6.378], [1.841, 10.062, 9.458], [10.353, 9.068, 8.959], [2.675, 4.96, 0.737], [2.503, 7.232, 5.052], [4.808, 2.941, 10.083], [8.215, 2.492, 10.282], [6.37, 4.758, 5.329], [7.293, 1.062, 5.995], [7.638, 6.444, 6.771], [5.649, 5.376, 8.002], [5.318, 7.804, 3.668], [4.298, 3.118, 7.426], [3.804, 5.219, 9.409], [1.494, 4.463, 8.912], [3.776, 0.863, 8.775], [7.276, 2.606, 3.918], [2.065, 2.444, 6.486], [9.947, 5.209, 7.708], [8.992, 4.326, 5.149], [5.404, 7.082, 9.621], [0.445, 5.686, 5.028], [6.282, 3.798, 1.293], [7.74, 10.754, 9.911], [4.505, 5.429, 2.6], [0.226, 8.514, 0.765], [5.887, 1.143, 0.801], [3.274, 0.339, 0.652], [1.277, 6.611, 7.399], [2.893, 4.951, 6.223], [7.729, 5.039, 3.093], [8.159, 0.276, 1.598], [9.571, 9.667, 5.862], [4.16, 7.693, 1.237], [3.932, 2.975, 4.769], [4.288, 9.333, 9.825], [8.675, 1.199, 7.973], [6.162, 1.625, 8.276], [10.511, 5.659, 2.034]], "Si": [[0.8, 5.779, 3.345], [8.843, 1.143, 9.59], [1.773, 6.073, 5.924], [10.201, 5.279, 0.48], [7.421, 2.015, 7.394], [10.173, 7.991, 10.225], [8.06, 10.215, 5.727], [6.787, 5.095, 6.916], [0.83, 0.804, 3.195], [0.433, 10.496, 8.82], [2.549, 1.646, 1.379], [7.688, 7.964, 1.081], [7.254, 5.075, 1.514], [3.18, 4.54, 2.229], [4.697, 2.156, 8.646], [8.818, 10.155, 2.781], [2.62, 4.216, 10.068], [9.348, 4.091, 6.73], [10.595, 8.551, 2.335], [3.274, 10.584, 9.895], [3.287, 3.408, 6.183], [5.109, 6.908, 2.35], [5.286, 2.641, 0.848], [0.527, 2.21, 0.067], [0.515, 5.69, 8.514], [0.333, 10.293, 5.658], [3.92, 1.817, 3.626], [7.574, 4.116, 4.389], [0.631, 1.78, 6.353], [5.034, 8.27, 10.762], [6.744, 1.123, 4.287], [6.947, 10.712, 0.565]]}}, "run_times": ["melt and quench on the learned potential PET-MAD-S 1.6, 6 runs (99 to 102 atoms): 3,271 to 5,141 s each on 4 vCPUs (AMD EPYC, Intel Xeon).", "r²SCAN+rVV10 relaxation in VASP, 6 runs (99 to 102 atoms): 239 to 806 s each on 16 vCPUs (AMD EPYC, Intel Xeon).", "r²SCAN response to a field in VASP, 4 runs (99 to 102 atoms): 588 to 1,860 s each on 16 vCPUs (AMD EPYC, Intel Xeon).", "r²SCAN+rVV10 force constants in VASP, 4 runs (99 to 102 atoms): 359 to 675 s each on 16 vCPUs (AMD EPYC, Intel Xeon).", "r²SCAN+rVV10 elastic constants in VASP, 6 runs (99 to 102 atoms): 588 to 1,296 s each on 16 vCPUs (AMD EPYC, Intel Xeon).", "HSE06 levels in VASP, 4 runs (99 to 102 atoms): 110 to 130 s each on 16 vCPUs (AMD EPYC, Intel Xeon).", "r²SCAN optical spectrum in VASP, 4 runs (99 to 102 atoms): 362 to 762 s each on 16 vCPUs (AMD EPYC, Intel Xeon)."]}